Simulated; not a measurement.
{"formula": "InGaAs2", "space_group": "R3m", "property": "relaxed structure and formation energy", "method": {"name": "r²SCAN+rVV10", "program": "dft", "known_error": "On compounds with a large volume per atom in our tests, it missed measured formation enthalpies by 0.06 eV per atom and volumes by 1.7% on average. Its competing phases and elements may have used one too. Put on one zero, their energies agreed within 0.13 meV per atom in nine of ten, but about one magnetic run in fifty ended in another state."}, "notes": ["A learned potential took the relaxation's first steps, and DFT finished it. No distortion of lower symmetry was looked for, except any that an order of spins or orbitals brings, so the crystal may be unstable against one.", "The hull is built from a list of measured and predicted phases of these elements, in the same method. Most of those were relaxed by a learned potential and then loosely by DFT, which in a few left the potential's cell as it was.", "A label such as As1 counts that element's sites, in the structure's order.", "The formation energy is relative to fcc In, α-Ga and grey As.", "The relaxed crystal is itself among the listed phases, one from the Materials Project."], "caution": "Some of these results are doubtful; see the notes after them.", "structure": {"cell": {"a": 4.147, "c": 20.384}, "sites": [["In", "3a", 0, 0, 0], ["Ga", "3a", 0, 0, 0.4995], ["As", "3a", 0, 0, 0.1291], ["As", "3a", 0, 0, 0.619]], "relaxed_in": "r²SCAN+rVV10", "before_relaxation": {"source": "a calculated one from the Alexandria database", "space_group": "R3m", "cell": {"a": 4.223, "c": 20.717}, "sites": [["In", "3a", 0, 0, 0], ["Ga", "3a", 0, 0, 0.4996], ["As", "3a", 0, 0, 0.1291], ["As", "3a", 0, 0, 0.6195]]}}, "values": {"formation_energy_eV_per_atom": -0.367, "energy_above_hull_meV_per_atom": 34, "cohesive_energy_eV_per_atom": 3.32, "band_gap_eV": 0.16, "gap_is_direct": true, "least_direct_gap_eV": 0.16, "density_g_per_cm3": 5.49, "volume_Å3_per_atom": 25.29, "magnetic_order": "none", "dimensions_of_bonding": 3, "is_polar": true, "nearest_neighbours_Å": {"Ga–As": 2.44, "In–As": 2.58}, "neighbours": {"In": "4 As (3 at 2.58 and 1 at 2.63 Å) [InAs₄ tetrahedron]", "Ga": "4 As (1 at 2.44 and 3 at 2.51 Å) [GaAs₄ tetrahedron]", "As1": "3 Ga at 2.51 Å and 1 In at 2.63 Å", "As2": "1 Ga at 2.44 Å and 3 In at 2.58 Å"}, "lowest_mixture_of_other_formulas": [{"formula": "GaAs", "space_group": "F-43m", "share_of_atoms": 0.5, "formation_energy_eV_per_atom": -0.441, "structure_is_from": "the Materials Project"}, {"formula": "InAs", "space_group": "F-43m", "share_of_atoms": 0.5, "formation_energy_eV_per_atom": -0.36, "structure_is_from": "the Materials Project"}], "energy_above_that_mixture_meV_per_atom": 34}, "measured": ["Measured on Ga0.5In0.5As (alloy, F-43m): band gap 0.72 eV (polycrystal, 300 K, direct, n = 5e16 to 2.5e18 cm-3, photoconductivity).", "Measured on Ga0.5In0.5As (alloy, F-43m): band gap 0.75 eV.", "Measured on Ga0.5In0.5As (alloy, F-43m): band gap 0.81 eV.", "Measured on Ga0.5In0.5As (alloy): band gap 0.8 eV (polycrystal, 100 K, direct, n = 5e16 to 2.5e18 cm-3, photoconductivity)."], "notes_on_the_results": {"notes": ["With a gap as narrow as this crystal's, r²SCAN+rVV10 can put the wrong valley lowest, as it does in Ge.", "Through its 4 As, In shares corners with 6 In (In–As–In 107°) and 6 Ga. Through its 4 As, Ga shares corners with 6 In and 6 Ga (Ga–As–Ga 111°).", "Another structure of this formula, one from Alexandria in space group I-42d, lies 25 meV per atom below the crystal. That structure has a formation energy of −0.392 eV per atom and 25.1 Å³ per atom, and is listed with 8 atoms in its primitive cell. On its own mesh of k-points, that structure's gap is 0.5 eV in r²SCAN+rVV10 (a full calculation, which looks between those k-points, may find it up to 1 eV narrower, or closed).", "No moments survive from a start with parallel spins.", "The band gap is direct, at Γ.", "In r²SCAN+rVV10, a gap as narrow as this crystal's is often half the real one, or less."]}, "run_times": {"relaxation_and_ground_state": ["The learned potential PET-MAD, first guess at the structure, which DFT may not use (4 atoms): 8 s on 4 vCPUs (AMD EPYC).", "r²SCAN+rVV10 single point, 4 runs (4 atoms): from 4 s (108 k-points, light settings) to 10 s (108 k-points, spin-polarised) on 4 vCPUs (AMD EPYC), summing to 26 s.", "r²SCAN+rVV10 relaxation (4 atoms, 196 k-points, 5 steps): 9 s on 4 vCPUs (AMD EPYC).", "r²SCAN+rVV10 single point with band energies, 4 runs (4 atoms, 256 k-points): from 5 s (bands at 15 k-points) to 12 s (bands at 150 k-points) on 4 vCPUs (AMD EPYC), summing to 29 s.", "Together these used 4.8 vCPU-minutes."]}}